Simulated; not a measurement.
{"formula": "Sr4OI6", "space_group": "P6_3mc", "property": "effective masses", "method": {"name": "r²SCAN+rVV10 without spin–orbit coupling or phonons, as the bare bands' conductivity masses, averaged over each edge's carriers at 300 K", "program": "The DFT code and BoltzTraP2 26.3.1", "known_error": "In our tests against HSE06 with spin–orbit coupling, r²SCAN's mean masses were 8% off for the electrons of 12 semiconductors and 13% off for the holes of nine, which were mostly too light."}, "notes": ["A carrier's mass is the harmonic mean over directions.", "The distance to the next band is the least at one k-point, among the states within 0.1 eV of the edge.", "Spin–orbit coupling on its heavy atoms can change the masses markedly.", "Coordinates of k are in the reciprocal axes of the conventional cell.", "The remaining notes are on the crystal's structure and ground state.", "The gap of a halide in r²SCAN+rVV10 is typically 25 to 35% too narrow, by our tests.", "With spin–orbit coupling a gap in r²SCAN+rVV10 is usually too narrow, so it needn't be nearer the real one than the gap without."], "caution": "Some of these results are doubtful; see the notes after them.", "values": {"electron_mass_mₑ": 0.92, "electron_masses_by_direction_mₑ": {"in the ab plane": 0.84, "along c": 1.1}, "electron_density_of_states_mass_mₑ": 1.7, "effective_density_of_conduction_states_at_300_K_per_cm3": 5.4e+19, "conduction_bottom_at": "near k = (0, 0, 0.43)", "distance_to_the_next_conduction_band_eV": 0.0, "hole_mass_mₑ": 2.3, "hole_masses_by_direction_mₑ": {"in the ab plane": 2.0, "along c": 3.1}, "hole_density_of_states_mass_mₑ": 2.1, "effective_density_of_valence_states_at_300_K_per_cm3": 7.7e+19, "valence_top_at": "Γ", "distance_to_the_next_valence_band_eV": 0.01}, "structure": {"cell": {"a": 10.465, "c": 8.068}, "sites": [["Sr", "2b", "1/3", "2/3", 0], ["Sr", "6c", 0.2061, 0.7939, 0.3881], ["O", "2b", "1/3", "2/3", 0.2952], ["I", "6c", 0.1342, 0.8658, 0.01], ["I", "6c", 0.4649, 0.5351, 0.6948]], "relaxed_in": "r²SCAN+rVV10", "starting_structure": "a measured one from the Crystallography Open Database"}, "ground_state": {"method": "r²SCAN+rVV10", "program": "dft", "energy_above_hull_meV_per_atom": 0, "magnetic_order": "none"}, "notes_on_the_results": {"notes": ["HSE06 puts the conduction bottom at Γ, so the electrons' masses may differ from these.", "The remaining notes are on the crystal's structure and ground state.", "The ground state's band edges weren't searched for again with spin–orbit coupling, so its gap with that may be too wide."]}, "run_times": {"this_property": ["r²SCAN+rVV10 single point with band energies, 6 runs (22 atoms, 3×3×3 k-mesh): from 19 s (bands at 12 k-points) to 3.1 min (bands at 320 k-points) on 16 vCPUs (AMD EPYC), summing to 10 min.", "BoltzTraP2, band interpolation and Boltzmann transport (22 atoms, 11 bands, 295 irreducible k-points): 6 s on 4 vCPUs (AMD EPYC).", "Together these used 2.8 vCPU-hours."]}}